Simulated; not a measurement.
{"formula": "HoPO4", "space_group": "I4_1/amd", "property": "relaxed structure and ground state", "method": {"name": "AM05", "program": "VASP 6.6.1", "in_general": "The crystal is relaxed with density functional theory in VASP, a plane-wave PAW code, using AM05, a GGA functional, with spin. DFT starts from a learned potential's guess (PET-MAD or PET-OMat) where that lies near the starting structure, and from the starting structure too where the guess goes far. A few collinear magnetic orders are tried wherever a moment survives, and the relaxation keeps the starting symmetry unless such an order lowers it. All this is at 0 K, for perfectly ordered crystals, without zero-point energy, spin–orbit coupling, a Hubbard U or long-range dispersion forces. VASP gives the energies, forces and stresses, and our own optimiser moves the atoms and the cell, with the stress corrected for the finite cutoff.", "caveats": ["Holding 4f in the core can leave false steps in formation energy against La and Lu, which keep it in the valence. We haven't measured them in AM05. A frozen 4f shell overstates the lanthanides' contraction. In our r²SCAN tests against measured cells, insulators' volumes were typically 2% too large with Pr or Nd and 1 to 2% too small with Dy to Tm, against 0.5% too large with Y, La or Lu.", "Our PAW files hold the 4f electrons of Ho in the core, as those of a trivalent ion, so its 4f moments and levels are left out unless a method treats that shell by name."]}, "notes": ["Ho is calculated as trivalent, with its 4f electrons held in the core, so their moment and levels are left out.", "Holding 4f in the core can leave false steps in formation energy against La and Lu, which keep it in the valence. We haven't measured them in AM05. A frozen 4f shell overstates the lanthanides' contraction. In our r²SCAN tests against measured cells, insulators' volumes were typically 2% too large with Pr or Nd and 1 to 2% too small with Dy to Tm, against 0.5% too large with Y, La or Lu."], "structure": {"origin_choice": 2, "cell": {"a": 6.877, "c": 5.974}, "sites": [["Ho", "4a", 0, 0.75, 0.125], ["P", "4b", 0, 0.25, 0.375], ["O", "16h", 0, 0.0745, 0.213]], "relaxed_in": "AM05", "starting_structure": "a measured one from the Crystallography Open Database", "before_relaxation": {"space_group": "I4_1/amd", "origin_choice": 2, "cell": {"a": 6.877, "c": 6.018}, "sites": [["Ho", "4a", 0, 0.75, 0.125], ["P", "4b", 0, 0.25, 0.375], ["O", "16h", 0, 0.0757, 0.2165]]}}, "values": {"volume_Å3_per_atom": 11.77, "density_g_per_cm3": 6.11, "band_gap_eV": 6.16, "least_direct_gap_eV": 6.16, "magnetic_order_without_4f_moments": "none"}, "measured": ["Measured at an unlisted temperature: a = 6.877 Å and c = 6.018 Å (Ni et al., American Mineralogist 80, 21, 1995; COD 9001657). The relaxed volume is 0.7% smaller. In the measured cell, the relaxed fractional coordinates put every atom within 0.03 Å of its measured place."], "notes_on_the_results": {"notes": ["Relaxed HoPO₄: space group I4_1/amd, 12 atoms in the primitive cell, 11.77 Å³ per atom, 6.11 g/cm³", "Neighbours: Ho has 8 O (4 at 2.29 and 4 at 2.35 Å) [distorted HoO₈ triangular dodecahedron]. P has 4 O at 1.55 Å. O has 1 P at 1.55 Å and 2 Ho at 2.29 and 2.35 Å. The shortest Ho–Ho distance is 3.75 Å.", "Elemental O couldn't be calculated in AM05, so there is no formation energy.", "Magnetism: no moments survive from a start with parallel spins. Ho's 4f moment is left out, since its 4f electrons are held in the core.", "Band gap (AM05): 6.16 eV, direct, at Γ."]}, "run_times": {"this_calculation": ["VASP, AM05 single point, 2 runs (12 atoms): 26 s (32 k-points, spin-polarised, light settings) and 58 s (144 k-points) on 16 vCPUs (Intel Xeon).", "The learned potential PET-OMat, finite-difference Hessian to precondition DFT's relaxation (12 atoms): 9 s on 4 vCPUs (AMD EPYC).", "VASP, AM05 relaxation (12 atoms, 32 k-points, 3 steps): 64 s on 16 vCPUs (Intel Xeon).", "VASP, AM05 single point with band energies (12 atoms, 4×4×4 k-mesh, bands at 53 k-points): 47 s on 16 vCPUs (AMD EPYC).", "Together these used 53 vCPU-minutes."]}}